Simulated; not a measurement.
{"series": "added F, on bare NiAl(110)", "what_changes": "the coverage", "about": "These values are gathered from the members' own records, and the series may have further members that aren't given here. A pair of members is compared in the methods that have both. The methods disagree on it if two put it in opposite orders, each by more than any stated margin, and it's otherwise too close to tell if one is within that margin. Signs are counted likewise. A percentage is null where the mean size is within the margin. Agreement between methods doesn't show that they're right.", "quantities": [{"quantity": "the mean energy of 1/2 F₂(g) → F(surface), in eV", "methods_and_checks": ["r²SCAN+rVV10, on the lowest structures that a search on learned potentials and DFT's relaxations found. A mean or a change counts from the starting surface. RPBE and rev-vdW-DF2 are single points on the r²SCAN+rVV10 structures and lattice, and of those only rev-vdW-DF2 has dispersion. The cell keeps the untreated lattice, so a modified layer can be strained. Energies have no zero-point, thermal or spin–orbit terms, and none is a barrier. Against measurements, r²SCAN+rVV10 overbound atoms on metals by a mean 12% of their bonds (28% for halogens), where RPBE erred by 5%, and its shifts of levels were off by 38%. Both missed our marks."], "members": [{"member": "1.1 per nm², or 1/8 for each (1×1) cell of the unreconstructed face", "note": "The added atoms lie on the surface, and break none of its back bonds.", "r²SCAN+rVV10": -3.8, "RPBE": -3.42, "rev-vdW-DF2": -3.68}, {"member": "4.3 per nm², or 1/2 for each (1×1) cell of the unreconstructed face", "note": "Back bonds broken in the cell: 7. Added atoms that lie beneath a neighbour: 0. Atoms other than H, N, O, S and halogens that lie over 1.2 Å from the starting places that they best match: 1 Al (up to 2.1 Å; 1 lifted by over 1.5 Å, and at most 1.6) and 1 Ni (up to 2.5 Å). New bonds among the surface's own atoms: 4 Ni–Ni and 1 Al–Ni.", "r²SCAN+rVV10": -4.13, "RPBE": -3.59, "rev-vdW-DF2": -3.94}, {"member": "8.7 per nm², or 1 for each (1×1) cell of the unreconstructed face", "note": "Back bonds broken in the cell: 33. Added atoms that lie beneath a neighbour: 0. Atoms other than H, N, O, S and halogens that lie over 1.2 Å from the starting places that they best match: 4 Al (up to 4.9 Å; 4 lifted by over 1.5 Å, and at most 3.8) and 4 Ni (up to 2.8 Å). With so many moved, another matching of the atoms could give far fewer broken and new bonds. New bonds among the surface's own atoms: 15 Ni–Ni and 8 Al–Ni.", "r²SCAN+rVV10": -4.36, "RPBE": -3.81, "rev-vdW-DF2": -4.18}, {"member": "13.0 per nm², or 3/2 for each (1×1) cell of the unreconstructed face", "note": "Back bonds broken in the cell: 34. Added atoms that lie beneath a neighbour: 0. Atoms other than H, N, O, S and halogens that lie over 1.2 Å from the starting places that they best match: 4 Al (up to 4.6 Å; 4 lifted by over 1.5 Å, and at most 3.7) and 4 Ni (up to 2.7 Å). With so many moved, another matching of the atoms could give far fewer broken and new bonds. New bonds among the surface's own atoms: 18 Ni–Ni and 8 Al–Ni.", "r²SCAN+rVV10": -4.48, "RPBE": -3.86, "rev-vdW-DF2": -4.27}, {"member": "17.3 per nm², or 2 for each (1×1) cell of the unreconstructed face", "note": "Back bonds broken in the cell: 45. Added atoms that lie beneath a neighbour: 3. Atoms other than H, N, O, S and halogens that lie over 1.2 Å from the starting places that they best match: 6 Al (up to 5.6 Å; 4 lifted by over 1.5 Å, and at most 4.8) and 5 Ni (up to 4.7 Å). With so many moved, another matching of the atoms could give far fewer broken and new bonds. New bonds among the surface's own atoms: 23 Ni–Ni and 7 Al–Ni.", "r²SCAN+rVV10": -4.49, "RPBE": -3.89, "rev-vdW-DF2": -4.27}, {"member": "26.0 per nm², or 3 for each (1×1) cell of the unreconstructed face", "note": "Back bonds broken in the cell: 56. Added atoms that lie beneath a neighbour: 9. Atoms other than H, N, O, S and halogens that lie over 1.2 Å from the starting places that they best match: 8 Al (up to 5.6 Å; 8 lifted by over 1.5 Å, and at most 5.6) and 6 Ni (up to 2.5 Å). With so many moved, another matching of the atoms could give far fewer broken and new bonds. New bonds among the surface's own atoms: 22 Ni–Ni and 5 Al–Ni.", "r²SCAN+rVV10": -4.5, "RPBE": -3.87, "rev-vdW-DF2": -4.25}], "agreement": {"margin": 0.03, "all methods": {"on_each_member's_sign": {"agree": 6, "disagree": 0}, "on_each_pair's_order": {"agree": 12, "disagree": 0, "too_close_to_tell": 3}}, "RPBE against r²SCAN+rVV10": {"on_each_member's_sign": {"agree": 6, "disagree": 0}, "on_each_pair's_order": {"agree": 12, "disagree": 0, "too_close_to_tell": 3}, "mean_difference": 0.553, "mean_absolute_difference_as_percent_of_the_mean_size": 12.9, "mean_absolute_difference_in_changes_between_members_as_percent_of_their_mean_size": 32.8}, "rev-vdW-DF2 against r²SCAN+rVV10": {"on_each_member's_sign": {"agree": 6, "disagree": 0}, "on_each_pair's_order": {"agree": 12, "disagree": 0, "too_close_to_tell": 3}, "mean_difference": 0.195, "mean_absolute_difference_as_percent_of_the_mean_size": 4.5, "mean_absolute_difference_in_changes_between_members_as_percent_of_their_mean_size": 16.8}}}, {"quantity": "the change of the work function, in eV", "methods_and_checks": [{"for": ["1.1 per nm², or 1/8 for each (1×1) cell of the unreconstructed face"], "about": "r²SCAN+rVV10, on the lowest structures that a search on learned potentials and DFT's relaxations found. A mean or a change counts from the starting surface. RPBE and rev-vdW-DF2 are single points on the r²SCAN+rVV10 structures and lattice, and of those only rev-vdW-DF2 has dispersion. The cell keeps the untreated lattice, so a modified layer can be strained. Energies have no zero-point, thermal or spin–orbit terms, and none is a barrier. Against measurements, r²SCAN+rVV10 overbound atoms on metals by a mean 12% of their bonds (28% for halogens), where RPBE erred by 5%, and its shifts of levels were off by 38%. Both missed our marks."}, {"for": ["4.3 per nm², or 1/2 for each (1×1) cell of the unreconstructed face", "8.7 per nm², or 1 for each (1×1) cell of the unreconstructed face", "13.0 per nm², or 3/2 for each (1×1) cell of the unreconstructed face", "17.3 per nm², or 2 for each (1×1) cell of the unreconstructed face", "26.0 per nm², or 3 for each (1×1) cell of the unreconstructed face"], "about": "r²SCAN+rVV10, on the lowest structures that a search on learned potentials and DFT's relaxations found. A mean or a change counts from the starting surface. RPBE and rev-vdW-DF2 are single points on the r²SCAN+rVV10 structures and lattice, and of those only rev-vdW-DF2 has dispersion. The cell keeps the untreated lattice, so a modified layer can be strained. Energies have no zero-point, thermal or spin–orbit terms, and none is a barrier. Against measurements, r²SCAN+rVV10 overbound atoms on metals by a mean 12% of their bonds (28% for halogens), where RPBE erred by 5%, and its shifts of levels were off by 38%. Both missed our marks. A rebuilt layer's shift of levels depends on the structure that its search ended in, which all the methods share. In 76 such layers a second search moved it by a mean 22% (0.24 eV) in r²SCAN+rVV10, and by up to 2 eV, with a change of sign. It moved 78 plain overlayers' shifts by a mean 4%, and seven of those by 0.05 to 0.5 eV."}], "members": [{"member": "1.1 per nm², or 1/8 for each (1×1) cell of the unreconstructed face", "r²SCAN+rVV10": 0.48, "RPBE": 0.47, "rev-vdW-DF2": 0.48}, {"member": "4.3 per nm², or 1/2 for each (1×1) cell of the unreconstructed face", "r²SCAN+rVV10": 0.75, "RPBE": 0.75, "rev-vdW-DF2": 0.77}, {"member": "8.7 per nm², or 1 for each (1×1) cell of the unreconstructed face", "r²SCAN+rVV10": -0.21, "RPBE": -0.13, "rev-vdW-DF2": -0.11}, {"member": "13.0 per nm², or 3/2 for each (1×1) cell of the unreconstructed face", "r²SCAN+rVV10": -0.39, "RPBE": -0.32, "rev-vdW-DF2": -0.28}, {"member": "17.3 per nm², or 2 for each (1×1) cell of the unreconstructed face", "r²SCAN+rVV10": 0.8, "RPBE": 0.84, "rev-vdW-DF2": 0.87}, {"member": "26.0 per nm², or 3 for each (1×1) cell of the unreconstructed face", "r²SCAN+rVV10": 1.16, "RPBE": 1.21, "rev-vdW-DF2": 1.27}], "agreement": {"margin": 0.03, "all methods": {"on_each_member's_sign": {"agree": 6, "disagree": 0}, "on_each_pair's_order": {"agree": 15, "disagree": 0}}, "RPBE against r²SCAN+rVV10": {"on_each_member's_sign": {"agree": 6, "disagree": 0}, "on_each_pair's_order": {"agree": 15, "disagree": 0}, "mean_difference": 0.0383, "mean_absolute_difference_as_percent_of_the_mean_size": 6.6, "mean_absolute_difference_in_changes_between_members_as_percent_of_their_mean_size": 6.1}, "rev-vdW-DF2 against r²SCAN+rVV10": {"on_each_member's_sign": {"agree": 6, "disagree": 0}, "on_each_pair's_order": {"agree": 15, "disagree": 0}, "mean_difference": 0.0683, "mean_absolute_difference_as_percent_of_the_mean_size": 10.8, "mean_absolute_difference_in_changes_between_members_as_percent_of_their_mean_size": 7.7}}}, {"quantity": "the energy to take off Ni(g), in eV", "methods_and_checks": ["r²SCAN+rVV10. Each value is one local removal from the lowest structure that a search found, with ligands from within 5 Å. What stays behind was only relaxed, so a value is an upper bound, and can jump by several eV between members with the atom that was within reach and how well its hole heals. All the methods share those structures, so their agreement doesn't make such a jump a trend in etching. None has been checked against a measurement. RPBE and rev-vdW-DF2 are single points on the r²SCAN+rVV10 structures and lattice, and of those only rev-vdW-DF2 has dispersion. The cell keeps the untreated lattice, so a modified layer can be strained. Energies have no zero-point, thermal or spin–orbit terms, and none is a barrier."], "members": [{"member": "4.3 per nm², or 1/2 for each (1×1) cell of the unreconstructed face", "note": "Bonds cut: 5 Al–Ni and 1 Ni–F.", "r²SCAN+rVV10": 5.18, "RPBE": 4.41, "rev-vdW-DF2": 5.19}, {"member": "26.0 per nm², or 3 for each (1×1) cell of the unreconstructed face", "note": "Bonds cut: 1 Al–Ni, 3 Ni–Ni and 2 Ni–F.", "r²SCAN+rVV10": 5.43, "RPBE": 4.15, "rev-vdW-DF2": 5.04}], "agreement": {"margin": 0.03, "all methods": {"on_each_member's_sign": {"agree": 2, "disagree": 0}, "on_each_pair's_order": {"agree": 0, "disagree": 1}}, "RPBE against r²SCAN+rVV10": {"on_each_member's_sign": {"agree": 2, "disagree": 0}, "on_each_pair's_order": {"agree": 0, "disagree": 1}, "mean_difference": -1.02, "mean_absolute_difference_as_percent_of_the_mean_size": 19.3, "mean_absolute_difference_in_changes_between_members_as_percent_of_their_mean_size": 204.0}, "rev-vdW-DF2 against r²SCAN+rVV10": {"on_each_member's_sign": {"agree": 2, "disagree": 0}, "on_each_pair's_order": {"agree": 0, "disagree": 1}, "mean_difference": -0.19, "mean_absolute_difference_as_percent_of_the_mean_size": 3.8, "mean_absolute_difference_in_changes_between_members_as_percent_of_their_mean_size": 160.0}}}, {"quantity": "the energy to take off NiF₂(g), in eV", "methods_and_checks": ["r²SCAN+rVV10. Each value is one local removal from the lowest structure that a search found, with ligands from within 5 Å. What stays behind was only relaxed, so a value is an upper bound, and can jump by several eV between members with the atom that was within reach and how well its hole heals. All the methods share those structures, so their agreement doesn't make such a jump a trend in etching. None has been checked against a measurement. RPBE and rev-vdW-DF2 are single points on the r²SCAN+rVV10 structures and lattice, and of those only rev-vdW-DF2 has dispersion. The cell keeps the untreated lattice, so a modified layer can be strained. Energies have no zero-point, thermal or spin–orbit terms, and none is a barrier."], "members": [{"member": "4.3 per nm², or 1/2 for each (1×1) cell of the unreconstructed face", "note": "Bonds cut: 5 Ni–Ni, 3 Al–Ni and 3 Al–F. It had none of its 2 ligands, and took 2 from other atoms.", "r²SCAN+rVV10": 5.76, "RPBE": 4.93, "rev-vdW-DF2": 6.05}, {"member": "8.7 per nm², or 1 for each (1×1) cell of the unreconstructed face", "note": "Bonds cut: 3 Ni–Ni, 5 Al–Ni and 4 Al–F. It had none of its 2 ligands, and took 2 from other atoms.", "r²SCAN+rVV10": 7.85, "RPBE": 6.48, "rev-vdW-DF2": 7.72}, {"member": "13.0 per nm², or 3/2 for each (1×1) cell of the unreconstructed face", "note": "Bonds cut: 3 Ni–Ni, 5 Al–Ni and 4 Al–F. It had none of its 2 ligands, and took 2 from other atoms.", "r²SCAN+rVV10": 7.35, "RPBE": 5.7, "rev-vdW-DF2": 7.22}, {"member": "17.3 per nm², or 2 for each (1×1) cell of the unreconstructed face", "note": "Bonds cut: 5 Ni–Ni, 3 Al–Ni and 4 Al–F. It had none of its 2 ligands, and took 2 from other atoms. With the rest in its lowest known form it would be 6.52 eV in r²SCAN+rVV10.", "r²SCAN+rVV10": 7.53, "RPBE": 5.82, "rev-vdW-DF2": 7.39}, {"member": "26.0 per nm², or 3 for each (1×1) cell of the unreconstructed face", "note": "Bonds cut: 5 Ni–Ni, 3 Al–Ni and 3 Al–F. It had none of its 2 ligands, and took 2 from other atoms.", "r²SCAN+rVV10": 6.82, "RPBE": 5.54, "rev-vdW-DF2": 6.83}], "agreement": {"margin": 0.03, "all methods": {"on_each_member's_sign": {"agree": 5, "disagree": 0}, "on_each_pair's_order": {"agree": 10, "disagree": 0}}, "RPBE against r²SCAN+rVV10": {"on_each_member's_sign": {"agree": 5, "disagree": 0}, "on_each_pair's_order": {"agree": 10, "disagree": 0}, "mean_difference": -1.37, "mean_absolute_difference_as_percent_of_the_mean_size": 19.4, "mean_absolute_difference_in_changes_between_members_as_percent_of_their_mean_size": 43.6}, "rev-vdW-DF2 against r²SCAN+rVV10": {"on_each_member's_sign": {"agree": 5, "disagree": 0}, "on_each_pair's_order": {"agree": 10, "disagree": 0}, "mean_difference": -0.02, "mean_absolute_difference_as_percent_of_the_mean_size": 2.0, "mean_absolute_difference_in_changes_between_members_as_percent_of_their_mean_size": 20.4}}}, {"quantity": "the energy to take off AlF₃(g), in eV", "methods_and_checks": ["r²SCAN+rVV10. Each value is one local removal from the lowest structure that a search found, with ligands from within 5 Å. What stays behind was only relaxed, so a value is an upper bound, and can jump by several eV between members with the atom that was within reach and how well its hole heals. All the methods share those structures, so their agreement doesn't make such a jump a trend in etching. None has been checked against a measurement. RPBE and rev-vdW-DF2 are single points on the r²SCAN+rVV10 structures and lattice, and of those only rev-vdW-DF2 has dispersion. The cell keeps the untreated lattice, so a modified layer can be strained. Energies have no zero-point, thermal or spin–orbit terms, and none is a barrier."], "members": [{"member": "4.3 per nm², or 1/2 for each (1×1) cell of the unreconstructed face", "note": "Bonds cut: 1 Ni–F, 3 Al–F and 2 Al–Ni. It had 3 of its 3 ligands, but by the net change it left 1 of those behind, and took 1 from other atoms.", "r²SCAN+rVV10": 2.82, "RPBE": 1.49, "rev-vdW-DF2": 2.39}, {"member": "8.7 per nm², or 1 for each (1×1) cell of the unreconstructed face", "note": "Bonds cut: 2 Al–Ni and 3 Al–F. It had 3 of its 3 ligands already.", "r²SCAN+rVV10": 4.21, "RPBE": 2.77, "rev-vdW-DF2": 3.63}, {"member": "13.0 per nm², or 3/2 for each (1×1) cell of the unreconstructed face", "note": "Bonds cut: 3 Al–Ni and 5 Al–F. It had 3 of its 3 ligands, but by the net change it left 1 of those behind, and took 1 from other atoms.", "r²SCAN+rVV10": 3.67, "RPBE": 1.58, "rev-vdW-DF2": 3.01}, {"member": "17.3 per nm², or 2 for each (1×1) cell of the unreconstructed face", "note": "Bonds cut: 4 Al–F. It had 3 of its 3 ligands already.", "r²SCAN+rVV10": 3.45, "RPBE": 1.48, "rev-vdW-DF2": 2.66}, {"member": "26.0 per nm², or 3 for each (1×1) cell of the unreconstructed face", "note": "Bonds cut: 5 Al–F and 1 Ni–F. It had 3 of its 3 ligands already. Its own record lists a doubt.", "r²SCAN+rVV10": 3.45, "RPBE": 0.81, "rev-vdW-DF2": 2.43}], "agreement": {"margin": 0.03, "all methods": {"on_each_member's_sign": {"agree": 5, "disagree": 0}, "on_each_pair's_order": {"agree": 7, "disagree": 1, "too_close_to_tell": 2}}, "RPBE against r²SCAN+rVV10": {"on_each_member's_sign": {"agree": 5, "disagree": 0}, "on_each_pair's_order": {"agree": 7, "disagree": 1, "too_close_to_tell": 2}, "mean_difference": -1.89, "mean_absolute_difference_as_percent_of_the_mean_size": 53.8, "mean_absolute_difference_in_changes_between_members_as_percent_of_their_mean_size": 109.0}, "rev-vdW-DF2 against r²SCAN+rVV10": {"on_each_member's_sign": {"agree": 5, "disagree": 0}, "on_each_pair's_order": {"agree": 9, "disagree": 0, "too_close_to_tell": 1}, "mean_difference": -0.696, "mean_absolute_difference_as_percent_of_the_mean_size": 19.8, "mean_absolute_difference_in_changes_between_members_as_percent_of_their_mean_size": 46.3}}}]}